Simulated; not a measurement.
{"formula": "K2ZnP2O7", "space_group": "P4_2/mnm", "property": "electric field gradients and quadrupole couplings", "method": {"name": "r²SCAN", "program": "dft", "known_error": "In our tests on 74 crystals, 83 quadrupole couplings of various elements lay typically 10% from the measured ones, and within 25% four times in five, though small ones can be far off."}, "notes": ["The gradients are for atoms at rest. Vzz is the tensor's principal value of largest size. A coupling is the size of eQVzz/h, for the isotope's tabulated quadrupole moment Q (Stone, IAEA, INDC(NDS)-0833, 2021). A site's number counts its element's sites in the structure's order.", "The remaining notes are on the crystal's structure and ground state.", "The gap in r²SCAN is typically 20 to 30% too narrow, by our tests."], "values": {"sites": {"K1": {"Vzz_1e21_V_per_m2": -1.44, "asymmetry": 0.77, "isotope": "39K", "quadrupole_coupling_size_MHz": 2.09, "highest_NQR_line_MHz": 1.14}, "K2": {"Vzz_1e21_V_per_m2": 1.92, "asymmetry": 0.71, "isotope": "39K", "quadrupole_coupling_size_MHz": 2.8, "highest_NQR_line_MHz": 1.51}, "Zn": {"Vzz_1e21_V_per_m2": 4.61, "asymmetry": 0.0, "Vzz_axis": "along c", "isotope": "67Zn", "quadrupole_coupling_size_MHz": 13.6, "highest_NQR_line_MHz": 4.08}, "P": {"Vzz_1e21_V_per_m2": 6.25, "asymmetry": 0.42}, "O1": {"Vzz_1e21_V_per_m2": 13.4, "asymmetry": 0.38, "isotope": "17O", "quadrupole_coupling_size_MHz": 8.26, "highest_NQR_line_MHz": 2.41}, "O2": {"Vzz_1e21_V_per_m2": 7.85, "asymmetry": 0.06, "isotope": "17O", "quadrupole_coupling_size_MHz": 4.86, "highest_NQR_line_MHz": 1.46}, "O3": {"Vzz_1e21_V_per_m2": 9.35, "asymmetry": 0.38, "isotope": "17O", "quadrupole_coupling_size_MHz": 5.79, "highest_NQR_line_MHz": 1.69}}}, "structure": {"cell": {"a": 7.861, "c": 11.32}, "sites": [["K", "4f", 0.1493, 0.1493, 0], ["K", "4g", 0.3154, 0.6846, 0], ["Zn", "4d", 0, 0.5, 0.25], ["P", "8j", 0.3629, 0.3629, 0.217], ["O", "4e", 0, 0, 0.3337], ["O", "8j", 0.3638, 0.3638, 0.349], ["O", "16k", 0.0789, 0.6963, 0.3413]], "relaxed_in": "r²SCAN", "starting_structure": "a measured one from the Crystallography Open Database"}, "ground_state": {"method": "r²SCAN", "program": "dft", "energy_above_hull_meV_per_atom": 0, "magnetic_order": "none"}, "run_times": {"this_property": ["r²SCAN single point with electric field gradients (48 atoms, 64 k-points): 19 s on 16 vCPUs (AMD EPYC)."]}}